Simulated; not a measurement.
{"formula": "Y3Rh2Pd", "space_group": "P4/mmm", "property": "Bader charges", "method": {"name": "r²SCAN, with Bader's analysis of the density", "program": "our DFT code", "known_error": "In our tests on over 100 crystals, our DFT code's and VASP's mean charges of an element differed by 0.01 e in the median, and by about 0.3 e at most, in perchlorates, where our DFT code's match a calculation with all the electrons."}, "notes": ["A Bader charge is not an oxidation state: in a salt it's usually smaller, and in an alloy it also counts how the atoms share the space.", "Our own script averages the atoms' charges, and gives any maximum of the density on a bond between two like atoms of a non-metal or metalloid to those atoms.", "Electrons between the atoms, as in an electride, count as an atom's unless the density has a maximum there."], "values": {"mean_charges_e": {"Y": 1.62, "Rh": -1.68, "Pd": -1.51}, "mean_basin_volumes_Å3": {"Y": 14.9, "Rh": 25.9, "Pd": 26.1}}, "structure": {"cell": {"a": 3.42, "c": 10.473}, "sites": [["Y", "1a", 0, 0, 0], ["Y", "2g", 0, 0, 0.3273], ["Rh", "2h", 0.5, 0.5, 0.1659], ["Pd", "1d", 0.5, 0.5, 0.5]], "relaxed_in": "r²SCAN", "starting_structure": "a calculated one from the Alexandria database"}, "ground_state": {"method": "r²SCAN", "program": "our DFT code", "energy_above_hull_meV_per_atom": 9, "magnetic_order": "none"}, "run_times": {"this_property": ["Our DFT code, r²SCAN single point with Bader charges (6 atoms, 726 k-points): 14 s on 4 vCPUs (AMD EPYC)."]}}